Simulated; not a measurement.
{"formula": "LaSiP3", "space_group": "P2_1/c", "property": "effective masses", "method": {"name": "r²SCAN without spin–orbit coupling or phonons, as the bare bands' conductivity masses, averaged over each edge's carriers at 300 K", "program": "The DFT code and BoltzTraP2 26.3.1", "known_error": "In our tests against HSE06 with spin–orbit coupling, r²SCAN's mean masses were 8% off for the electrons of 12 semiconductors and 13% off for the holes of nine, which were mostly too light."}, "notes": ["A carrier's mass is the harmonic mean over directions.", "The distance to the next band is the least at one k-point, among the states within 0.1 eV of the edge.", "Spin–orbit coupling splits a degenerate valence top, and can make the holes' density-of-states mass lighter.", "Coordinates of k are in the reciprocal axes of the conventional cell."], "values": {"electron_mass_mₑ": 0.52, "electron_masses_by_direction_mₑ": {"at 41° from the normal to the bc plane": 0.28, "at 41° from c": 0.91, "along b": 0.91}, "electron_density_of_states_mass_mₑ": 0.6, "effective_density_of_conduction_states_at_300_K_per_cm3": 1.2e+19, "conduction_bottom_at": "Γ", "distance_to_the_next_conduction_band_eV": 0.2, "hole_mass_mₑ": 0.78, "hole_masses_by_direction_mₑ": {"at 40° from c": 0.31, "at 40° from the normal to the bc plane": 1.9, "along b": 7.8}, "hole_density_of_states_mass_mₑ": 2.4, "effective_density_of_valence_states_at_300_K_per_cm3": 9.1e+19, "valence_top_at": "zone-boundary point k = (0.5, 0.5, −0.5)", "distance_to_the_next_valence_band_eV": 0.0}, "structure": {"cell": {"a": 4.359, "b": 12.879, "c": 7.903, "beta": 93.63}, "sites": [["La", "4e", 0.1723, 0.1877, 0.0402], ["Si", "4e", 0.4724, 0.5542, 0.8199], ["P", "4e", 0.1601, 0.058, 0.4556], ["P", "4e", 0.3213, 0.71, 0.743], ["P", "4e", 0.3321, 0.526, 0.3986]], "relaxed_in": "r²SCAN", "starting_structure": "a calculated one from the Open Quantum Materials Database"}, "ground_state": {"method": "r²SCAN", "program": "dft", "energy_above_hull_meV_per_atom": 5, "magnetic_order": "none"}, "notes_on_the_results": {"notes": ["Two bands meet at the valence top.", "The remaining notes are on the crystal's structure and ground state.", "The crystal lies 5 meV per atom above another structure of this formula, one from the Materials Project in space group Pna2_1.", "At its size, the gap in r²SCAN is typically 20 to 40% too narrow, by our tests, and can be under half the real one."]}, "run_times": {"this_property": ["r²SCAN single point with band energies, 6 runs (20 atoms, 56 k-points): from 10 s (bands at 48 k-points) to 57 s (bands at 260 k-points) on 16 vCPUs, summing to 3.3 min.", "BoltzTraP2, band interpolation and Boltzmann transport (20 atoms, 7 bands, 814 irreducible k-points): 18 s on 4 vCPUs (Intel Xeon).", "Together these used 55 vCPU-minutes."]}}